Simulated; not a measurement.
{"formula": "K2TbIO6", "space_group": "Fm-3m", "property": "refractive index and optical absorption", "method": {"name": "r²SCAN by independent particles, moved to HSE06's gap, without excitons, local fields, phonons or spin–orbit coupling", "program": "our DFT code", "known_error": "We have no test with 4f electrons held in the core, and in our tests on 54 other crystals with direct gaps over 1.2 eV, it missed the refractive index measured below the gap by 3% on average."}, "notes": ["If p, d or f levels of I form a band edge, spin–orbit coupling mixes them, which can brighten a weak or forbidden transition, though not one that parity forbids. The 4f electrons of Tb are held in the core, so every transition from or to them is missing, and the real crystal can absorb light below these onsets.", "The remaining notes are on the crystal's structure and ground state.", "Tb is calculated as trivalent, with its 4f electrons held in the core, so their moment and levels are left out. Its PAW file is pslibrary's, regenerated with an added f projector that was set by agreement with VASP.", "Tb's filled 4f level can really lie above the anions' bands, and narrow the gap greatly.", "The gap in r²SCAN is usually too narrow, unless a real 4f level lies inside it.", "The ground state's values with spin–orbit coupling are our DFT code's without it, plus the changes that VASP finds in r²SCAN, since our DFT code can't add it with our PAW files that hold 4f electrons in the core."], "values": {"refractive_index_at_long_wavelengths": 1.81, "electronic_permittivity": 3.29, "refractive_index_at_589_nm": 1.84, "abbe_number": 46, "onset_of_direct_absorption_at_1_per_μm_eV": 5.5, "onset_above_band_gap_eV": 1.26, "onset_of_direct_absorption_at_10_per_μm_eV": 5.72, "direct_absorption_at_589_nm_per_μm": 0, "efficiency_of_an_ideal_solar_cell_0.5_μm_thick_by_direct_absorption_percent": 0.0}, "structure": {"cell": {"a": 8.25}, "sites": [["K", "8c", 0.25, 0.25, 0.25], ["Tb", "4a", 0, 0, 0], ["I", "4b", 0.5, 0.5, 0.5], ["O", "24e", 0.2723, 0, 0]], "relaxed_in": "r²SCAN", "starting_structure": "a calculated one from the Alexandria database"}, "ground_state": {"method": "r²SCAN", "program": "our DFT code", "energy_above_hull_meV_per_atom": 0, "magnetic_order_without_4f_moments": "none"}, "notes_on_the_results": {"notes": ["Every transition is moved up by 1.16 eV, which makes the least direct gap 4.27 eV, as in HSE06. The band gap in HSE06 is 4.24 eV, and without phonons nothing is absorbed between the two.", "The transition across r²SCAN's least direct gap, at X, is forbidden or nearly so: its Kane energy 2|p|²/m is under 0.01 eV. The first transition at that point whose mean Kane energy is 1 eV or more lies 1.26 eV higher.", "Direct absorption that is under 1 per μm, but can still matter in a thick piece, begins at the least direct gap of 4.27 eV.", "Up to 11 eV, the mean ε₂, smoothed by 0.1 eV, has peaks of 2.0 at 6.3 eV, 3.7 at 7.9 eV and 3.7 at 9.0 eV.", "The onsets share the error of HSE06's gap. In our tests on crystals other than halides to which it gave 4 to 6 eV, HSE06 missed 14 measured band gaps by 0.4 eV on average, nearly always too narrow, and 28 edges of absorption by as much, either way."]}, "run_times": {"this_property": ["Our DFT code, HSE06 single point (10 atoms, 4×4×4 k-mesh): 13 s on 16 vCPUs (Intel Xeon).", "Our DFT code, r²SCAN single point with independent-particle optics (10 atoms, 5×5×5 k-mesh, 77 bands, k·p interpolation between the k-points): 27 s on 4 vCPUs (Intel Xeon).", "Our DFT code, r²SCAN single point with independent-particle optics (10 atoms, 5×5×5 k-mesh, 1 k-point for the optics, 22 empty bands): 6 s on 4 vCPUs (Intel Xeon).", "Together these used 5.7 vCPU-minutes."]}}